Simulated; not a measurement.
{"material": "amorphous Zr₅₇Ba₃₃Ti₁₀ oxide", "nominal_atomic_percent": {"Ba": 12.36, "O": 62.55, "Ti": 3.75, "Zr": 21.35}, "how_its_cells_were_made": "The learned potential PET-MAD-S 1.6 cooled 6 melts of about 100 atoms (starting temperature 3900 to 4400 K) at 86 to 98 K/ps, with its pressure corrected to DFT's, to 45% of their starting temperature, and then to 300 K in a few ps. VASP, in r²SCAN+rVV10 without spin, then relaxed each glass's atoms and volume at 0 K. Springs kept the hot anions from pairing. So fast a quench leaves more disorder than a real glass has, and the composition may really crystallise or unmix.", "cell": "Number 6 of 6. One cell's values scatter about the glass's.", "atoms_in_the_cell": {"Ba": 13, "O": 63, "Ti": 3, "Zr": 22}, "structure": {"method": "A learned potential's quench, last relaxed in r²SCAN+rVV10 by our DFT code.", "cubic_cell_side_angstrom": 11.696, "positions_angstrom": {"Ba": [[7.73, 5.77, 11.67], [3.32, 11.29, 8.72], [2.65, 10.89, 4.3], [4.51, 3.49, 10.04], [7.16, 9.9, 6.41], [1.0, 0.83, 1.61], [1.09, 3.02, 6.84], [8.43, 6.43, 4.55], [10.94, 3.94, 3.17], [10.93, 8.69, 3.19], [9.47, 7.5, 8.63], [5.31, 8.02, 2.66], [9.19, 3.52, 7.85]], "O": [[1.83, 10.04, 10.62], [4.08, 9.92, 6.46], [7.28, 2.92, 6.13], [0.37, 6.89, 8.32], [3.12, 5.84, 10.98], [10.06, 10.78, 7.13], [0.76, 4.9, 11.54], [0.35, 1.48, 4.23], [5.48, 1.07, 11.66], [0.27, 4.14, 9.08], [11.67, 10.59, 4.93], [10.88, 9.67, 9.52], [2.1, 5.85, 5.88], [10.72, 5.02, 6.19], [5.29, 10.47, 10.45], [2.79, 4.79, 8.34], [0.92, 10.68, 7.86], [10.82, 0.09, 11.03], [2.27, 2.84, 11.61], [7.55, 7.17, 6.73], [4.68, 6.68, 6.76], [1.07, 7.5, 10.72], [1.16, 1.35, 9.28], [5.53, 4.25, 7.54], [10.87, 2.59, 0.55], [10.49, 8.16, 6.01], [4.13, 5.0, 4.46], [7.72, 8.89, 3.79], [6.53, 5.76, 2.81], [1.46, 7.03, 1.72], [7.26, 0.9, 2.55], [10.35, 2.07, 9.65], [8.2, 11.63, 11.36], [1.74, 4.36, 2.72], [0.34, 6.54, 4.15], [7.96, 5.46, 8.95], [3.69, 2.74, 6.32], [9.96, 6.13, 1.97], [6.04, 0.7, 5.53], [5.99, 8.13, 8.89], [3.51, 0.12, 1.99], [6.14, 3.07, 3.4], [1.31, 8.55, 6.67], [3.83, 5.93, 2.13], [4.75, 3.74, 1.22], [3.7, 8.97, 0.67], [10.91, 1.44, 7.07], [5.96, 7.99, 11.5], [7.37, 10.57, 8.92], [3.1, 8.12, 8.81], [9.54, 10.46, 1.77], [11.09, 8.64, 0.57], [1.24, 10.03, 2.19], [5.31, 1.28, 8.58], [8.61, 11.55, 4.59], [3.17, 8.0, 4.39], [6.12, 10.29, 1.86], [7.76, 2.1, 9.81], [9.42, 2.34, 4.55], [7.87, 3.03, 0.66], [8.42, 8.76, 10.76], [10.05, 6.16, 10.72], [5.44, 5.83, 9.9]], "Ti": [[11.41, 9.76, 6.49], [6.72, 9.17, 10.16], [5.14, 4.68, 2.93]], "Zr": [[5.54, 2.18, 6.8], [7.48, 1.75, 4.47], [11.2, 6.53, 0.48], [6.68, 0.45, 9.96], [6.4, 6.16, 8.03], [4.64, 10.87, 0.75], [10.52, 0.73, 5.23], [1.43, 5.7, 9.59], [2.31, 6.22, 3.66], [4.38, 7.39, 10.4], [9.22, 1.72, 11.28], [7.92, 10.63, 2.82], [1.68, 8.85, 0.69], [6.26, 2.27, 1.44], [0.16, 6.59, 6.16], [0.42, 2.86, 10.59], [2.58, 4.65, 0.94], [1.08, 8.85, 9.16], [11.21, 0.19, 8.84], [9.86, 10.04, 11.43], [3.32, 8.16, 6.5], [3.82, 4.84, 6.53]]}}, "density": {"method": "The volume that VASP's r²SCAN+rVV10 gave after the learned potential's quench.", "known_error": "It was 4% from the measured density (root mean square) in 45 oxide glasses and dense films.", "g_per_cm3": 5.13}, "thermal_conductivity": {"method": "Calculated by the harmonic theory of Allen and Feldman, in r²SCAN+rVV10 without spin, by our plane-wave PAW DFT code. That relaxed the cell's atoms again at its volume, to 0.003 eV/Å, and found its force constants by perturbation theory, at 500 eV and Γ. They were interpolated to 4×4×4 wavevectors, with the long-ranged forces of the Born charges. A mode's diffusivity sums its couplings to the others by the heat flux, and we gave that sum's delta function a Gaussian's standard deviation of 0.96 meV, which is four spacings of the lower half of the modes. The modes have Bose–Einstein statistics, and the structure is frozen at every temperature. Anharmonicity, the long free paths of sound waves, any electrons' heat and a film's interfaces are left out.", "known_error": "It usually reads low, and it failed its check on films. For about 55 bulk oxide glasses at room temperature, it gave a median 0.8 of the measured value, and 0.65 to 1.1 for eight in ten. About a quarter of those were measured as diffusivities, which we multiplied by our own heat capacities. For 19 oxide and nitride films the median was 0.8 too, but that range was 0.5 to 1.6, and it predicted the changes between one laboratory's films no better than assuming none. In–Zn and In–Ga–Zn oxides read 0.45 to 0.75, and no oxide of Hf or Zr could be checked. Other temperatures are nearly unchecked, and the cold values can be much lower still, as Si₃N₄'s was at 100 K.", "cautions": ["Some of these results are doubtful; see the notes after them."], "at_300_k_w_per_m_k": 0.668, "along_x_y_and_z_at_300_k_w_per_m_k": [0.651, 0.679, 0.674], "by_temperature_w_per_m_k": {"100 K": 0.361, "150 K": 0.482, "200 K": 0.567, "250 K": 0.627, "300 K": 0.668, "400 K": 0.718, "500 K": 0.746, "600 K": 0.762}, "notes_on_the_results": {"cautions": ["In this cell, some interpolated modes away from Γ are imaginary, and are left out."]}}, "dielectric_response": {"method": "Perturbation theory in r²SCAN+rVV10 by our DFT code, on a shifted 2×2×2 mesh, with the ions' part from the harmonic modes at Γ. One soft mode can dominate that part in a cell.", "known_error": "These weren't themselves checked against measurements. In 356 oxide cells both constants were a median 2% above those of a method in VASP, whose static constant erred by about 25% against measured oxides. That one was 1.6 to 1.8 times too high for five of nine films with much La or Zr, and only 0.4 to 0.6 of the four highest measured constants, those of Nb₂O₅, SrTa₂O₆, LaLuO₃ and a bismuth borate.", "electronic_dielectric_constant": 3.94, "static_dielectric_constant": 18.6, "mean_born_charges_e": {"Ba": 2.79, "O": -2.41, "Ti": 4.15, "Zr": 4.7}}, "run_times": ["r²SCAN+rVV10 relaxation, perturbation theory with a field and Allen–Feldman sums in our DFT code (101 atoms): 936 s on 16 vCPUs (AMD EPYC)."]}